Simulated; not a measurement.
{"step": "CH2C(CH2)C(CH)CH* → CH2C(CH2)CCH* + CH*", "face": "CsCl-type RuSi(110)", "about": "Part of a network of reactions for the thermal atomic layer deposition of RuSi on itself. The slab was cut from the crystal at rev-vdW-DF2's lattice (a = 2.931 Å), and is 6.3 Å thick, with its lowest 50% of atoms held and Ru and Si outermost. In rev-vdW-DF2 it had the lowest surface energy of 8 endings of 5 low-index faces that aren't polar, each in its smallest cell, at chemical potentials midway between those of the film's equilibria with its two neighbouring solids. In rev-vdW-DF2's tests of this slab with Cl, CO and an adatom, a finer k-mesh than the energies' moved an energy of adsorption by up to 0.03 eV (1.5%), a wider cell (where the site was the same) by 0.02 eV (1.1%), and more held layers by 0.04 eV (2.2%), where the percentages are of those energies' mean size. The film is taken to be this form of the crystal, though it may grow in another, or be amorphous.", "method": "Plane-wave PAW DFT in our DFT code. rev-vdW-DF2 made the structures and vibrations, from starts that learned potentials proposed, and r²SCAN+rVV10, optB88-vdW and RPBE are single points on those structures. optB88-vdW is close kin to rev-vdW-DF2, so their agreement shows little, and RPBE has no dispersion, so it binds large fragments too weakly. A star marks what is adsorbed. Each fragment is alone in its cell on a clean face, where a film that grows is crowded and rough. Energies are electronic, with no zero-point energy unless they say so. The slab is Ru32Si32, with its lowest 32 atoms held, in a cell of 0.97 nm² by 25 Å, with a dipole correction. Its k-mesh is 2×2 shifted for structures and 3×3 for energies, which are extrapolated from a Gaussian smearing of 0.2 eV. Each energy had a search for lower electronic states. rev-vdW-DF2's also tested for a magnet, and the other methods have spin only where it found one. Wavenumbers are with the slab held still, so by the reduced mass the stretch of a bond to one of its atoms is too low, by up to about half where that atom is much the lighter. Reactants and products are each at their lowest found, and apart, from runs that aren't among those timed here. Atoms count as bonded within 1.22 times the sum of their covalent radii plus 0.1 Å, and hollows of different stacking aren't told apart.", "search": "The learned potential PET-MAD began 18 scans and 40 guesses with the bonds half made, and refined the lowest, which it also tried at 24 other places. Another learned potential climbed from 32 copies of the lowest tops. DFT tried 4 of the lowest paths, and a lower one may exist. Moves between sites and conformers are taken to be faster than the step. One calculator jumped between all these structures, which is the likely cause of any warning on its trajectory's energy.", "known_errors": ["Against 15 barriers of small molecules on Ru, Rh, Ir and NiAl, derived from measurements (three are those of functionals that match molecular beams, one of them RPBE), the mean absolute error was 0.41 eV (46% of the mean size) in rev-vdW-DF2, 0.50 (55%) in r²SCAN+rVV10, 0.35 (39%) in optB88-vdW and 0.16 (18%) in RPBE. On average rev-vdW-DF2 put the 7 from the gas 0.56 eV (77%) too low, the 5 splittings on the surface 0.29 eV (31%) too low and the 3 recombinations 0.28 eV (22%) too high. In rev-vdW-DF2, 29 differences between them of over 0.2 eV (0.87 on average) were 58% off, and 86% had the right sign. So rev-vdW-DF2 missed our pass mark (0.2 eV and 25%, with differences under 50% off and 85% right in sign). RPBE met it. Trends between faces are barely tested. No measured case had a halogen, a precursor or a large ligand, or was on Mo or a silicide.", "A random 162 steps were searched again on PET-MAD alone, about three times as hard and from another seed. In rev-vdW-DF2 its top was over 0.1 eV lower (about 14% of a typical barrier) in 24, and that much higher in 11. Only 10 of the lower ones were converged saddles that lead to the products, and those were at most 0.5 eV lower.", "As a test of the program alone, VASP made r²SCAN+rVV10 single points on the same structures for 1099 steps of smaller fragments without spin. Its barriers differed from our DFT code's by a mean 0.004 eV (0.6% of their mean size), and by at most 0.03."], "outcome": "The top is a saddle that was converged on DFT's forces, with a negative curvature along its mode. DFT relaxations from its two sides gave the structures before and after it. Those could stop at 0.05 eV/Å, so either may be a shelf and no true minimum.", "top_above_the_reactants_eV": {"rev-vdW-DF2": 1.17, "r²SCAN+rVV10": 1.33, "optB88-vdW": 1.11, "RPBE": 1.11, "range": "0.22 eV, 19% of their mean size (0.22 eV without RPBE)"}, "reaction_energy_eV": {"rev-vdW-DF2": 0.47, "r²SCAN+rVV10": 0.61, "optB88-vdW": 0.49, "RPBE": 0.69, "range": "0.22 eV, 39% of their mean size (0.14 eV without RPBE)", "signs": "agree"}, "rates": {"about": "By transition-state theory, at kT/h over the highest in free energy of the top and the two sides, with no tunnelling, diffusion or count of equivalent paths. Where two fragments meet, a constant is per site, and is to be multiplied by both coverages. The adsorbate's atoms vibrate harmonically on a rigid slab, with imaginary modes and those under 50 cm⁻¹ raised to that, which understates the entropy of what is loosely bound.", "°C": [200, 300, 400], "forward": {"rev-vdW-DF2_zero_point_change_to_the_top_eV": -0.06, "rev-vdW-DF2_prefactor_over_the_top_at_300_°C_per_s": "1.3e+13", "log10_rate_constant_per_s": {"rev-vdW-DF2": [1.2, 3.3, 4.9], "r²SCAN+rVV10": [-0.5, 2.0, 3.7], "optB88-vdW": [1.8, 3.9, 5.3], "RPBE": [1.9, 3.9, 5.3], "range": [2.4, 1.9, 1.6], "range_without_RPBE": [2.3, 1.9, 1.6]}}, "backward": {"rev-vdW-DF2_zero_point_change_to_the_top_eV": -0.02, "rev-vdW-DF2_prefactor_over_the_top_at_300_°C_per_s": "2.7e+13", "log10_rate_constant_per_s": {"rev-vdW-DF2": [6.1, 7.4, 8.4], "r²SCAN+rVV10": [5.9, 7.3, 8.2], "optB88-vdW": [7.0, 8.1, 9.0], "RPBE": [9.1, 9.9, 10.5], "range": [3.2, 2.6, 2.3], "range_without_RPBE": [1.1, 0.8, 0.8]}}}, "in_rev-vdW-DF2": {"apart": {"CH2C(CH2)C(CH)CH*": "C to 2 Ru and 1 Si (×2); C to 1 Ru; C to 1 Si", "CH*": "C to 2 Ru and 1 Si", "CH2C(CH2)CCH*": "C to 1 Ru and 1 Si (×2); C to 1 Ru (×2); C to 1 Si"}, "along_the_path": {"before": {"eV_against_the_top_on_the_structures_mesh": -1.19, "parting_C3–C4_Å": 1.46, "bonded": "C to 2 Ru and 1 Si (×2); C to 1 Ru; C to 1 Si"}, "top": {"eV_against_the_top_on_the_structures_mesh": 0.0, "parting_C3–C4_Å": 1.95, "bonded": "C to 1 Ru and 1 Si; C to 1 Ru; C to 2 Ru and 1 Si; C to 1 Si"}, "after": {"eV_against_the_top_on_the_structures_mesh": -0.79, "parting_C3–C4_Å": 2.82, "bonded": "C to 1 Ru and 1 Si; C to 2 Ru; C to 2 Ru and 1 Si; C to 1 Si"}}, "at_the_top": {"bonds_to_the_slab_Å": {"C1–Si(s)": [1.86], "C1–Ru(s)": [2.4], "C3–Ru(s)": [2.05], "C4–Si(s)": [1.84], "C4–Ru(s)": [2.09, 2.26], "C10–Si(s)": [1.94]}, "own_bonds_Å": {"C1–C3": 1.41, "C3–C6": 1.48, "C6–C7": 1.34, "C6–C10": 1.51}, "bader_charge_e": -2.46, "bader_charges_e": {"C1": -0.82, "C3": -0.14, "C4": -1.06, "C6": -0.01, "C7": -0.04, "C10": -0.6}, "work_function_eV": {"clean": 5.14, "with_it": 4.6}, "d_band_centre_of_the_bonded_atoms_when_clean_eV": -1.33, "largest_move_of_a_slab_atom_Å": 0.8, "wavenumbers_cm-1": "468i 87 135 200 235 308 366 384 476 510 549 603 622 654 681 706 720 760 845 867 928 949 1068 1088 1116 1179 1306 1368 1404 1610 2918 2980 2985 3014 3050 3133", "structure_Å": "C1 0.00 0.00 1.52; H2 -0.60 -0.40 2.36; C3 1.34 0.36 1.73; C4 1.96 2.11 1.12; H5 2.34 2.37 2.11; C6 2.15 -0.13 2.87; C7 2.47 0.61 3.94; H8 2.08 1.62 4.08; H9 3.11 0.21 4.73; C10 2.63 -1.55 2.66; H11 1.82 -2.26 2.92; H12 3.50 -1.79 3.30; Si(s) -0.82 0.74 0.02; Ru(s) 0.37 -1.73 -0.10; Ru(s) 2.24 0.45 -0.12; Si(s) 0.84 3.14 0.07; Ru(s) 3.68 2.91 -0.12; Si(s) 2.99 -1.81 0.78"}}, "doubts": ["Some of these results are doubtful; see the notes after them."], "notes_on_the_results": {"doubts": ["CH2C(CH2)C(CH)CH* moves an atom of the slab by 0.8 Å, so it doesn't simply lie on the face as that was cut.", "The top moves an atom of the slab by 0.8 Å, so it doesn't simply lie on the face as that was cut."]}, "run_times": ["a search for a fragment's poses with the learned potential PET-MAD (76 atoms): 419 s on 16 vCPUs (Intel Xeon).", "a search for a step's saddles with the learned potential PET-MAD (76 atoms): 973 s on 16 vCPUs (Intel Xeon).", "rev-vdW-DF2 search for a saddle and its ends in our DFT code, with the learned potential PET-MAD choosing the steps, 2 runs (76 atoms): 580 to 689 s each on 16 vCPUs (Intel Xeon).", "rev-vdW-DF2 relaxation of a slab in our DFT code (64 atoms): 22 s on 16 vCPUs (AMD EPYC).", "rev-vdW-DF2 single point on a slab in our DFT code, with a search for lower electronic states, 3 runs (64 to 76 atoms): 13 to 243 s each on 16 vCPUs (AMD EPYC).", "r²SCAN+rVV10 single point on a slab in our DFT code, with a search for lower electronic states, 2 runs (64 to 76 atoms): 79 to 84 s each on 16 vCPUs (AMD EPYC).", "optB88-vdW single point on a slab in our DFT code, with a search for lower electronic states, 2 runs (64 to 76 atoms): 22 to 47 s each on 16 vCPUs (AMD EPYC).", "RPBE single point on a slab in our DFT code, with a search for lower electronic states, 2 runs (64 to 76 atoms): 19 to 40 s each on 16 vCPUs (AMD EPYC, Intel Xeon).", "searches for saddles and their ends with a learned potential, and not DFT (76 atoms): 6 s on one shared H100.", "rev-vdW-DF2 force constants of an adsorbate by finite differences in our DFT code, 2 runs (76 atoms): 736 to 1,061 s each on 16 vCPUs (Intel Xeon)."]}